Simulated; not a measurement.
{"formula": "Y5Mg2Ni2", "space_group": "Cmce", "property": "relaxed structure and formation energy", "method": {"name": "r²SCAN", "program": "dft", "known_error": "On alloys and other crystals with few anions or none in our tests, it missed measured formation enthalpies by 0.05 eV per atom and volumes by 1.5% on average. Its competing phases and elements may have used any of our builds. Put on one zero, their energies agreed within 0.13 meV per atom in nine of ten, but about one magnetic run in fifty ended in another state."}, "notes": ["A learned potential took the relaxation's first steps, and DFT finished it. No distortion of lower symmetry was looked for, except any that an order of spins or orbitals brings, so the crystal may be unstable against one.", "The hull is built from a list of measured and predicted phases of these elements, in the same method. Most of those were relaxed by a learned potential and then loosely by DFT, which in a few left the potential's cell as it was.", "In our tests the cohesive energies of 22 transition metals missed by 0.4 eV per atom on average, and a compound carries its elements' errors in proportion.", "The states at the Fermi level are averaged over about 0.1 eV.", "A label such as Y1 counts that element's sites, in the structure's order.", "The formation energy is relative to hcp Y (ferromagnetic in r²SCAN, unlike the real metal; the moments lower that metal by about 40 meV per Y atom), hcp Mg and ferromagnetic fcc Ni.", "Our list of phases has no other structure of this formula, so none was compared."], "structure": {"cell": {"a": 17.24, "b": 7.427, "c": 7.203}, "sites": [["Y", "4a", 0, 0, 0], ["Y", "16g", 0.1137, 0.1873, 0.321], ["Mg", "8d", 0.2299, 0, 0], ["Ni", "8f", 0, 0.1194, 0.6125]], "relaxed_in": "r²SCAN", "before_relaxation": {"source": "a calculated one from the Alexandria database", "space_group": "Cmce", "cell": {"a": 17.186, "b": 7.454, "c": 7.256}, "sites": [["Y", "4a", 0, 0, 0], ["Y", "16g", 0.1132, 0.1846, 0.3222], ["Mg", "8d", 0.2288, 0, 0], ["Ni", "8f", 0, 0.1211, 0.6163]]}}, "values": {"formation_energy_eV_per_atom": -0.13, "energy_above_hull_meV_per_atom": 94, "cohesive_energy_eV_per_atom": 3.83, "band_gap_eV": 0.0, "states_at_fermi_level_per_eV_per_atom": 0.78, "unenhanced_sommerfeld_coefficient_mJ_per_K2_per_mol_of_atoms": 1.84, "density_g_per_cm3": 4.4, "volume_Å3_per_atom": 25.62, "magnetic_order": "none", "dimensions_of_bonding": 3, "is_polar": false, "nearest_neighbours_Å": {"Ni–Ni": 2.4, "Y–Ni": 2.86, "Y–Mg": 3.3}, "neighbours": {"Y1": "4 Ni (2 at 2.93 and 2 at 2.94 Å) and 8 Y (4 at 3.30 and 4 at 3.33 Å) [distorted cuboctahedron]", "Y2": "3 Ni (1 at 2.86, 1 at 2.92 and 1 at 3.04 Å), 3 Mg (1 at 3.30, 1 at 3.33 and 1 at 3.36 Å) and 2 Y at 3.30 and 3.33 Å", "Mg": "6 Y (2 at 3.30, 2 at 3.33 and 2 at 3.36 Å) and 4 Mg (2 at 3.67 and 2 at 3.78 Å)", "Ni": "1 Ni at 2.40 Å and 8 Y at 2.86 to 3.04 Å"}, "lowest_mixture_of_other_formulas": [{"formula": "Y4MgNi", "space_group": "F-43m", "share_of_atoms": 0.476, "formation_energy_eV_per_atom": -0.179, "structure_is_from": "the Materials Project"}, {"formula": "Y4Mg3Ni2", "space_group": "P2/m", "share_of_atoms": 0.429, "formation_energy_eV_per_atom": -0.241, "structure_is_from": "OQMD"}, {"formula": "YNi", "space_group": "Pnma", "share_of_atoms": 0.095, "formation_energy_eV_per_atom": -0.374, "structure_is_from": "the Materials Project"}], "energy_above_that_mixture_meV_per_atom": 94}, "notes_on_the_results": {"notes": ["No lower state came from starting with parallel or opposed spins."]}, "run_times": {"relaxation_and_ground_state": ["The learned potential PET-OMat, first guess at the structure, which DFT may not use (18 atoms): 12 s on 4 vCPUs (AMD EPYC).", "r²SCAN single point, 2 runs (18 atoms): 27 s (80 k-points, light settings) and 44 s (24 k-points, spin-polarised) on 4 vCPUs (Intel Xeon).", "r²SCAN single point, 16 runs (18 atoms): from 19 s (200 k-points) to 76 s (80 k-points, spin-polarised, light settings) on 16 vCPUs (Intel Xeon), summing to 8.6 min.", "r²SCAN relaxation (18 atoms, 90 k-points, 9 steps): 58 s on 16 vCPUs (Intel Xeon).", "r²SCAN single point with band energies (18 atoms, 120 k-points, bands at 114 k-points): 38 s on 16 vCPUs (Intel Xeon).", "Together these used 2.8 vCPU-hours."]}}